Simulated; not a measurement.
{"material": "amorphous SiO₂/largely crystalline HfO₂ with an oxide layer of C, at 10.9×10¹⁴ cations/cm²", "family": "thinner and thicker dipole layers between amorphous silica and largely crystalline hafnia", "design": {"dopant": "C", "codopant": null, "share": 50, "cations": 12}, "added_cations_1e14_per_cm2": {"C": 10.88}, "method": "Learned potentials made this structure. NEP89 quenched the two films, and PET-MAD relaxed them, and then, with every mass set to 25 u, melted the middle of the stack at 5000 K, held it at 3200 K for 4.5 ps, cooled it to 1400 K in 9 ps and then to 100 K, and relaxed it. r²SCAN at 500 eV (PAW, Γ point, dipole correction) then relaxed it for up to 12 steps, towards 0.12 eV/Å. Atoms tagged 0 stayed where the potentials put them, and those tagged 2 moved as one body. The undoped stacks' and crystalline oxides' values were calculated beforehand in the DFT code, with the same PAW files. A threshold shift is the vacuum step of a blank, which is the same stack with a layer of HfO₂, less this stack's. In trials with C alone, at eight cations a cell, no chain of bonds joined the silica to the hafnia in 12 of 16 cells. The shift of such a cell is that of two separate faces with the oxide between them, and not of a bonded gate stack. About half of the carbon was free CO₂. The blank's layer has as many cations as this one. What HSE06 adds to the blank is taken from a blank with eight. No cell was tested for whether bonds still join the silica to the hafnia.", "check_against_measurements": "At this dose the method failed its check. With La, Al and Y, mean shifts from the blank were 0.37 V off, where predicting no shift gives 0.29, though the three came out in the measured order. From the stack with no layer, which wasn't the check's zero, they were 0.20 V off. The measured values were interpolated or scaled from other doses, and the other elements and quantities are unchecked at this one. No measured shift was compared for C.", "limits": "There is no silicon channel, gate metal or fixed charge, and the layer was put at the interface by hand. The potentials have no explicit long-range electrostatics. PET-MAD's energies favour large dipoles more than r²SCAN's do, so it probably exaggerates differences between layers. The slab's free faces can set its gap. The melt's height is fixed by an assumed volume for each oxide, which the added thickness mostly repeats.", "note": "This is one small glass. Its step scatters from glass to glass by 0.6 to 1.2 V, depending on the layer, so only the mean of many is a prediction. A state's shares are as the DFT code divides it among the atoms, and another division would give other shares.", "zero_of_the_shifts": "The blank only adds HfO₂ to HfO₂, which should shift nothing, yet its vacuum step lies 0.41 ± 0.05 V from that of the stack with no layer, for an unknown cause. So the zero of these shifts is unsure by about that much, and those from the blank were mostly more negative than the measured ones.", "r2SCAN": {"vacuum_step_hafnia_less_silica_eV": 0.051, "slab_gap_eV": 4.138, "highest_filled_state_shares": {"O": 0.95, "Si": 0.0, "Hf": 0.05, "C": 0.0}, "lowest_empty_state_shares": {"O": 0.69, "Si": 0.26, "Hf": 0.0, "C": 0.05}, "threshold_shift_V": -1.302, "largest_force_left_eV_per_angstrom": 0.679, "dopants": {"C": {"effective_coordination_number": 2.07, "oxygen_bond_angstrom": 1.171, "share_of_its_oxygens_on_Si": 0.0, "share_of_its_oxygens_on_Hf": 0.28}}, "Si_O_Si_bridges": 48, "oxygens_on_one_Si": 0, "O_O_bonds": 0}, "structure_from_the_learned_potentials": {"cell_angstrom": [10.5, 10.5, 32.0], "elements": "O O O O Si O O Si Si Si O O Si O O O O Si Si O O O O O Si Si O Si O O O O O Si Si Si O Si Si Si Si O O O O O O Si O O O O O O O O O O Si Si Si O O Si O O Si O O O Si O O O Hf O O Hf O O O Hf O O Hf O Hf Hf O O O O Hf Hf Hf O O O Hf Hf O O O O O O O Hf Hf Hf Hf O O Hf Hf O O O O Hf O O Hf Hf O Hf O Hf O O O Hf O O O O O O Hf O O O O O C O O C O C O O C O O C O O O C C O O C C O C O O O C O O O O O O C O O", "tags": "010010111110011101101110100110101000000001110010011010100001000001101110212112121222212221121112211222222211111112221111121121121212121222221211111111111111111111111111111111111111", "positions_angstrom": [[6.782, 2.084, 7.345], [9.475, 8.423, 10.396], [2.41, 1.189, 8.143], [6.141, 0.869, 5.106], [1.21, 6.453, 11.87], [6.708, 7.78, 6.374], [5.399, 7.347, 12.141], [10.452, 0.899, 11.354], [10.327, 5.288, 9.623], [6.558, 8.408, 11.682], [2.466, 3.115, 11.748], [4.824, 8.987, 5.227], [7.979, 6.825, 6.792], [4.939, 2.062, 11.825], [4.536, 6.106, 9.904], [0.622, 4.558, 21.171], [10.348, 5.186, 8.027], [2.478, 0.318, 9.539], [8.423, 7.404, 9.694], [9.706, 1.882, 7.748], [1.383, 0.79, 10.615], [7.994, 8.407, 12.52], [8.85, 5.867, 10.069], [5.014, 4.557, 7.543], [5.264, 0.709, 10.944], [10.426, 5.354, 6.412], [1.465, 5.712, 5.96], [0.906, 3.564, 11.727], [2.18, 9.287, 9.135], [2.702, 5.34, 8.238], [0.225, 3.85, 10.265], [10.083, 3.88, 5.856], [0.049, 2.267, 12.257], [9.359, 0.531, 8.582], [7.016, 2.098, 5.733], [4.957, 0.007, 5.834], [5.346, 5.989, 5.284], [6.513, 0.741, 8.202], [1.21, 9.049, 7.866], [5.143, 7.518, 5.894], [9.977, 2.309, 6.202], [6.954, 7.874, 10.189], [10.095, 10.13, 12.305], [0.847, 4.984, 12.537], [9.336, 6.486, 5.917], [7.905, 10.429, 8.221], [3.873, 0.27, 10.295], [2.366, 6.455, 7.111], [0.948, 1.643, 5.867], [5.933, 9.927, 11.698], [6.198, 1.161, 9.715], [7.331, 5.355, 6.981], [0.206, 7.569, 12.539], [8.602, 1.874, 5.393], [4.09, 3.554, 9.771], [1.222, 7.476, 7.656], [6.362, 3.542, 5.332], [3.753, 7.246, 6.757], [2.174, 0.802, 6.547], [4.324, 6.276, 11.534], [5.979, 4.816, 6.262], [10.334, 9.829, 8.141], [5.356, 10.391, 7.431], [4.13, 4.898, 8.859], [1.809, 9.721, 6.518], [2.812, 6.765, 11.972], [4.025, 3.362, 11.396], [3.577, 0.885, 5.726], [9.368, 0.94, 10.149], [4.535, 4.742, 12.098], [9.562, 8.622, 12.008], [8.545, 7.534, 8.112], [7.652, 5.618, 25.068], [7.664, 1.787, 21.244], [2.4, 6.737, 25.364], [3.056, 6.16, 19.347], [0.673, 9.841, 21.239], [9.402, 1.485, 25.366], [9.4, 9.523, 23.016], [7.65, 8.144, 24.876], [7.717, 4.542, 21.142], [4.15, 4.153, 26.464], [4.142, 2.896, 24.881], [5.901, 8.109, 26.827], [2.4, 1.488, 25.366], [2.426, 6.996, 23.181], [5.902, 6.735, 25.359], [4.15, 9.402, 26.462], [2.403, 5.303, 26.894], [9.406, 4.285, 23.011], [7.682, 1.509, 13.126], [0.647, 8.143, 24.878], [7.657, 8.422, 22.722], [4.168, 3.254, 22.764], [2.272, 5.726, 21.542], [5.904, 5.301, 26.888], [0.649, 2.894, 24.883], [5.901, 9.541, 23.042], [5.904, 0.531, 21.617], [5.902, 1.486, 25.364], [9.401, 2.858, 26.836], [2.398, 8.11, 26.834], [5.901, 0.05, 26.891], [2.402, 0.052, 26.892], [4.15, 0.371, 25.072], [7.65, 2.893, 24.88], [4.16, 9.909, 21.266], [9.425, 5.756, 21.577], [7.687, 3.133, 22.732], [0.643, 3.155, 22.742], [4.137, 8.481, 22.765], [2.403, 9.556, 23.05], [7.642, 9.842, 21.221], [0.65, 9.399, 26.463], [7.651, 9.398, 26.461], [9.402, 0.048, 26.893], [2.353, 4.27, 22.996], [0.605, 7.047, 21.266], [5.812, 7.007, 23.074], [9.412, 0.482, 21.594], [5.992, 4.256, 22.994], [7.652, 0.369, 25.074], [0.654, 8.416, 22.739], [6.092, 5.693, 21.507], [9.4, 8.107, 26.83], [2.402, 0.55, 21.629], [4.182, 4.822, 21.398], [7.652, 4.152, 26.461], [5.758, 0.608, 19.158], [9.4, 5.301, 26.89], [5.932, 1.744, 23.233], [0.652, 4.15, 26.467], [2.382, 1.762, 23.242], [5.9, 2.861, 26.832], [4.156, 1.882, 21.319], [0.652, 0.367, 25.073], [0.653, 5.616, 25.074], [2.4, 2.86, 26.838], [9.403, 6.735, 25.361], [4.142, 8.146, 24.878], [9.545, 0.777, 19.166], [4.15, 5.62, 25.073], [9.398, 1.73, 23.214], [9.412, 6.994, 23.225], [5.169, 7.718, 16.183], [5.455, 2.368, 14.997], [2.466, 9.069, 17.924], [9.204, 8.278, 16.497], [2.283, 1.304, 16.236], [6.455, 0.902, 18.275], [9.949, 2.627, 17.836], [6.992, 5.307, 16.951], [1.784, 0.457, 15.612], [7.823, 3.824, 13.056], [4.828, 7.075, 15.285], [5.287, 1.223, 14.948], [9.503, 5.762, 19.116], [0.896, 6.331, 10.278], [2.42, 0.483, 19.226], [7.754, 2.67, 13.088], [2.448, 10.01, 18.582], [0.65, 1.793, 21.278], [5.283, 6.528, 19.635], [4.053, 6.684, 19.891], [6.425, 4.546, 17.614], [3.362, 4.474, 16.661], [2.81, 4.007, 17.566], [1.276, 10.102, 15.024], [5.107, 0.076, 14.933], [7.739, 7.035, 21.27], [9.761, 1.717, 18.512], [8.683, 7.857, 15.555], [5.503, 8.367, 17.089], [0.324, 5.703, 17.216], [9.718, 8.687, 17.458], [7.14, 1.178, 17.392], [2.246, 3.519, 18.457], [10.183, 5.728, 18.172], [5.886, 3.767, 18.286], [3.746, 7.358, 21.018]]}, "structure_after_r2SCAN": {"cell_angstrom": [10.5, 10.5, 32.0], "elements": "O O O O Si O O Si Si Si O O Si O O O O Si Si O O O O O Si Si O Si O O O O O Si Si Si O Si Si Si Si O O O O O O Si O O O O O O O O O O Si Si Si O O Si O O Si O O O Si O O O Hf O O Hf O O O Hf O O Hf O Hf Hf O O O O Hf Hf Hf O O O Hf Hf O O O O O O O Hf Hf Hf Hf O O Hf Hf O O O O Hf O O Hf Hf O Hf O Hf O O O Hf O O O O O O Hf O O O O O C O O C O C O O C O O C O O O C C O O C C O C O O O C O O O O O O C O O", "tags": "010010111110011101101110100110101000000001110010011010100001000001101110212112121222212221121112211222222211111112221111121121121212121222221211111111111111111111111111111111111111", "positions_angstrom": [[6.782, 2.084, 7.345], [9.482, 8.42, 10.4], [2.41, 1.189, 8.143], [6.141, 0.869, 5.106], [1.215, 6.443, 11.867], [6.708, 7.78, 6.374], [5.405, 7.337, 12.14], [10.458, 0.89, 11.352], [10.331, 5.284, 9.621], [6.563, 8.4, 11.684], [2.476, 3.112, 11.75], [4.824, 8.987, 5.227], [7.979, 6.825, 6.792], [4.942, 2.06, 11.822], [4.538, 6.102, 9.904], [1.049, 4.966, 21.288], [10.348, 5.186, 8.027], [2.484, 0.313, 9.537], [8.431, 7.402, 9.695], [9.706, 1.882, 7.748], [1.386, 0.78, 10.611], [7.999, 8.398, 12.516], [8.859, 5.865, 10.071], [5.014, 4.557, 7.543], [5.268, 0.703, 10.947], [10.426, 5.354, 6.412], [1.465, 5.712, 5.96], [0.916, 3.556, 11.717], [2.189, 9.283, 9.128], [2.702, 5.34, 8.238], [0.243, 3.844, 10.253], [10.083, 3.88, 5.856], [0.062, 2.261, 12.247], [9.359, 0.531, 8.582], [7.016, 2.098, 5.733], [4.957, 0.007, 5.834], [5.346, 5.989, 5.284], [6.513, 0.741, 8.202], [1.21, 9.049, 7.866], [5.143, 7.518, 5.894], [9.977, 2.309, 6.202], [6.963, 7.867, 10.192], [10.098, 10.125, 12.306], [0.846, 4.975, 12.527], [9.336, 6.486, 5.917], [7.905, 10.429, 8.221], [3.875, 0.267, 10.3], [2.366, 6.455, 7.111], [0.948, 1.643, 5.867], [5.941, 9.92, 11.693], [6.194, 1.161, 9.714], [7.331, 5.355, 6.981], [0.216, 7.56, 12.532], [8.602, 1.874, 5.393], [4.082, 3.552, 9.767], [1.222, 7.476, 7.656], [6.362, 3.542, 5.332], [3.753, 7.246, 6.757], [2.174, 0.802, 6.547], [4.334, 6.266, 11.534], [5.979, 4.816, 6.262], [10.334, 9.829, 8.141], [5.356, 10.391, 7.431], [4.13, 4.898, 8.859], [1.809, 9.721, 6.518], [2.82, 6.738, 11.97], [4.033, 3.358, 11.389], [3.577, 0.885, 5.726], [9.37, 0.94, 10.151], [4.552, 4.733, 12.095], [9.568, 8.614, 12.014], [8.545, 7.534, 8.112], [8.09, 6.038, 25.192], [8.099, 2.193, 21.362], [2.838, 7.157, 25.489], [3.447, 6.575, 19.509], [1.102, 10.237, 21.357], [9.84, 1.905, 25.49], [9.837, 9.936, 23.146], [8.088, 8.564, 25.0], [8.13, 4.959, 21.276], [4.588, 4.573, 26.589], [4.58, 3.316, 25.006], [6.338, 8.529, 26.952], [2.838, 1.908, 25.49], [2.886, 7.415, 23.282], [6.34, 7.155, 25.484], [4.587, 9.822, 26.587], [2.841, 5.723, 27.019], [9.835, 4.697, 23.138], [7.719, 1.749, 12.915], [1.085, 8.563, 25.003], [8.086, 8.833, 22.857], [4.595, 3.631, 22.883], [2.708, 6.116, 21.676], [6.341, 5.721, 27.013], [1.086, 3.314, 25.008], [6.327, 9.959, 23.159], [6.335, 0.927, 21.738], [6.339, 1.906, 25.489], [9.839, 3.278, 26.961], [2.836, 8.53, 26.958], [6.338, 0.47, 27.016], [2.839, 0.472, 27.017], [4.588, 0.791, 25.197], [8.088, 3.314, 25.005], [4.588, 10.277, 21.358], [9.844, 6.163, 21.728], [8.111, 3.543, 22.853], [1.071, 3.558, 22.86], [4.578, 8.876, 22.886], [2.846, 9.967, 23.167], [8.08, 10.238, 21.345], [1.088, 9.819, 26.588], [8.089, 9.818, 26.586], [9.839, 0.468, 27.017], [2.781, 4.677, 23.123], [1.048, 7.448, 21.398], [6.251, 7.418, 23.232], [9.843, 0.879, 21.73], [6.413, 4.673, 23.124], [8.089, 0.789, 25.199], [1.093, 8.825, 22.864], [6.492, 6.104, 21.657], [9.838, 8.527, 26.955], [2.835, 0.942, 21.747], [4.603, 5.154, 21.502], [8.09, 4.572, 26.585], [6.256, 0.927, 19.245], [9.838, 5.721, 27.015], [6.361, 2.16, 23.339], [1.089, 4.57, 26.592], [2.821, 2.17, 23.347], [6.337, 3.281, 26.957], [4.589, 2.254, 21.425], [1.089, 0.787, 25.198], [1.091, 6.036, 25.199], [2.837, 3.28, 26.962], [9.84, 7.155, 25.486], [4.58, 8.566, 25.003], [9.978, 1.269, 19.294], [4.588, 6.04, 25.198], [9.836, 2.147, 23.33], [9.848, 7.416, 23.346], [6.165, 8.351, 16.315], [5.896, 2.725, 15.18], [3.395, 9.454, 18.019], [9.982, 9.238, 16.084], [2.706, 1.212, 15.978], [6.984, 1.12, 18.357], [10.23, 3.41, 18.461], [7.474, 5.798, 17.249], [2.399, 0.354, 15.246], [7.881, 4.029, 12.502], [5.648, 7.746, 15.473], [5.672, 1.604, 14.986], [9.874, 6.331, 19.283], [0.905, 6.322, 10.275], [2.848, 0.834, 19.276], [7.8, 2.892, 12.709], [3.128, 10.38, 18.658], [1.085, 2.2, 21.384], [5.715, 6.754, 19.628], [4.53, 7.004, 19.984], [7.01, 4.903, 17.823], [4.103, 5.094, 16.896], [3.478, 4.503, 17.678], [2.089, 10.004, 14.512], [5.442, 0.479, 14.804], [8.141, 7.44, 21.416], [10.121, 2.356, 18.9], [9.378, 8.733, 15.232], [6.68, 8.973, 17.152], [0.93, 6.413, 17.566], [10.584, 9.744, 16.941], [7.678, 1.312, 17.456], [2.848, 3.875, 18.427], [10.674, 6.367, 18.436], [6.571, 3.986, 18.387], [4.385, 7.664, 21.15]]}, "run_times": ["melt and quench of 2 cells with the learned potential PET-MAD, 64 runs (180 atoms): 2,877 to 6,051 s each on 4 vCPUs (AMD EPYC, Intel Xeon).", "r²SCAN relaxation, 117 runs (180 atoms): 285 to 1,718 s each on 16 vCPUs (AMD EPYC, Intel Xeon).", "HSE06 single point, 3 runs (180 atoms): 545 to 676 s each on 16 vCPUs (AMD EPYC).", "r²SCAN relaxation, 4 runs (180 atoms): 902 to 1,943 s each on 16 vCPUs (AMD EPYC, Intel Xeon)."]}